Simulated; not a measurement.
{"conductor": "W (bcc)", "boundary": "Σ13 (431)[-111] symmetric tilt boundary", "disorientation_deg": 27.8, "guest": "C", "series": ["The resistance that guests add to the Σ13 (431)[-111] symmetric tilt boundary of W (bcc)", "The resistance that C adds to conductors' grain boundaries"], "method": "Landauer transmission at zero bias between two semi-infinite perfect crystals, from plane-wave PAW DFT in our DFT code, in r²SCAN, PBEsol, LAK (the meta-GGA of Lebeda, Aschebrock and Kümmel) and PBEsol+SOC (with spin–orbit coupling), all on one structure. The junction's potential comes from a slab of 79 atoms, with about 15 Å or more of each crystal, k-points that span 38 Å or more, a Gaussian smearing of 0.1 eV and no search for lower electronic states. Each crystal's potential comes from a bulk run of its own. The plane waves fade out smoothly around 390 eV in r²SCAN, 390 eV in PBEsol, 570 eV in LAK and 390 eV in PBEsol+SOC. The conductance per area, G, is averaged over the electrons' energies at 300 K, with the atoms at rest, and is summed over 1,360 inequivalent k-points in r²SCAN, which the program refined. With G₁ and G₂ the perfect crystals' ballistic conductances, the specific resistance is 1/G − (1/G₁ + 1/G₂)/2, a formula that takes the arriving electrons' directions to be randomised. 1 fΩ m² is 10⁻¹⁵ Ω m². Those sizes and methods are of the cell with 3.91 guests per nm². The clean boundary has the same cutoffs, in its own repeat.", "structure_found_by": "The clean boundary is flat, ordered and at 0 K. 2,739 trials on interatomic potentials, ranked by the learned potential PET-MAD, proposed its forms. r²SCAN relaxed the best in a periodic bicrystal, whose boundaries are about 13 Å apart, and this is the lowest that ended soundly, or the simplest that ties with it. It was then set between two perfect crystals at r²SCAN's lattice, which were held at the offset of that bicrystal's grains, and r²SCAN relaxed the 19 Å between them again, in a slab with about 7 Å or more of each. At 0.98 guests per nm², a learned potential proposed the guest's sites, r²SCAN relaxed 7 of them, and the lowest sound one was taken. Each denser cell starts from that site in a smaller repeat, with no new search, so it needn't be the lowest form at its coverage, and whether it would form wasn't calculated. Every cell was relaxed as a bicrystal with guests at one of its two boundaries, whose grains could part and slide, and then between perfect crystals as the clean one was. The guests are an ordered array, and not a random one. The dilute guest had no moment over 0.1 μB, so no cell has spin.", "tests": "On 15 ordered grain boundaries in 11 conductors, 25 Å of each crystal in the slab changed the resistance by at most 0.5%. Relaxing a region about 10 Å thicker around each of those boundaries changed its resistance by at most 2%. As a second code, SIESTA with TBtrans repeated 200 of our smaller ordered boundaries in PBEsol, on the same structures and by the same formula. Of those, 95 had a guest, and 183 were drawn at random. It gave no result on 2 more. Our DFT code's whole resistance differed from SIESTA's by a median 1.3%, and by at most 20%. In seven null tests, in which the guest was the host's own atom in a shaken supercell, the resistance came within 1.5% of the clean boundary's, and our margin for a real change is twice that. Without the refined run, what the guests add in the main method moved by a median 0.2% of the clean boundary's resistance, and by at most 3%, in 51 cells of 19 cases. A null test at copper's coherent twin was then 3.6% off, so without that run the margin is 7% at a boundary that reflects under a tenth.", "lab_check": "We found no usable measurement of what a known amount of an impurity adds to a boundary's resistance. On elemental metals' clean boundaries this method missed its lab check, as in earlier studies, since real polycrystals resisted up to several times as much.", "the_dilute_site": {"about": "In r²SCAN and PBEsol, on r²SCAN's structures, scaled to each method's lattice, at a fixed length and at 0 K. A negative energy favours the boundary over the guest's lowest site in the bulk. No such energy is given in RPBE, where another form or spin state of the guest at this boundary lies over 0.05 eV below this one. In 20 tests, twice the area moved such an energy by about 0.04 eV on average (3 to 6% of the mean size), and by 0.2 eV at most. The lab check above isn't of these energies.", "sort": "an added atom", "distance_from_the_boundary's_plane_A": 0.74, "segregation_energy_eV": {"r²SCAN": -2.33, "PBEsol": -2.28}}, "by_coverage": [{"guests_per_nm2": 0.98, "guests'_spacing_along_their_rows_and_between_those_A": [10.4, 9.8], "doubts": ["Some of these results are doubtful; see the notes after them."], "results": {"r²SCAN": {"specific_resistance_fOhm_m2": 1.47, "conductance_per_fOhm_m2": 0.3731, "perfect_crystal's_ballistic_conductance_per_fOhm_m2": 0.824, "percent_of_channels_reflected": 54.7, "program's_estimate_of_the_k_sum's_error_in_the_conductance_percent": 0.8}, "PBEsol": {"specific_resistance_fOhm_m2": 1.32, "conductance_per_fOhm_m2": 0.4122, "perfect_crystal's_ballistic_conductance_per_fOhm_m2": 0.907, "percent_of_channels_reflected": 54.6, "program's_estimate_of_the_k_sum's_error_in_the_conductance_percent": 0.7}, "LAK": {"specific_resistance_fOhm_m2": 1.76, "conductance_per_fOhm_m2": 0.3171, "perfect_crystal's_ballistic_conductance_per_fOhm_m2": 0.718, "percent_of_channels_reflected": 55.9, "program's_estimate_of_the_k_sum's_error_in_the_conductance_percent": 0.8}, "PBEsol+SOC": {"specific_resistance_fOhm_m2": 1.56, "conductance_per_fOhm_m2": 0.3496, "perfect_crystal's_ballistic_conductance_per_fOhm_m2": 0.768, "percent_of_channels_reflected": 54.5, "program's_estimate_of_the_k_sum's_error_in_the_conductance_percent": 0.9}}, "clean_boundary's_specific_resistance_fOhm_m2": {"r²SCAN": 1.48, "PBEsol": 1.32, "LAK": 1.9, "PBEsol+SOC": 1.54}, "added_resistance_fOhm_m2": {"r²SCAN": -0.02, "PBEsol": 0.0, "LAK": -0.14, "PBEsol+SOC": 0.01}, "added_as_percent_of_the_clean": {"r²SCAN": -1, "PBEsol": 0, "LAK": -7, "PBEsol+SOC": 1}, "agreement": "The change is within our margin of 3% in some of the methods.", "in_r²SCAN": {"guest's_neighbours_within_1.25_times_its_shortest_bonds_A": {"W": [2.15, 2.19, 2.23, 2.25, 2.31, 2.43, 2.5]}, "widening_over_the_clean_boundary_A": 0.02, "grains'_slide_from_the_start_A": 0.18, "largest_change_in_a_distance_under_3.5_A_from_the_start_A": 0.4, "guest's_Bader_charge_e": -1.55}, "notes_on_the_results": {"doubts": ["The methods differ by more than twofold on what the guest adds, so its size is unsettled.", "In r²SCAN and PBEsol and LAK and PBEsol+SOC this cell or the clean one lacks the second, refined self-consistent run, so their difference is less sure.", "In the transmission's longer slab r²SCAN leaves a force of 0.11 eV/Å on a relaxed atom."]}}, {"guests_per_nm2": 3.91, "guests'_spacing_along_their_rows_and_between_those_A": [2.7, 9.3], "doubts": ["Some of these results are doubtful; see the notes after them."], "results": {"r²SCAN": {"specific_resistance_fOhm_m2": 1.52, "conductance_per_fOhm_m2": 0.366, "perfect_crystal's_ballistic_conductance_per_fOhm_m2": 0.822, "percent_of_channels_reflected": 55.5, "program's_estimate_of_the_k_sum's_error_in_the_conductance_percent": 0.7}, "PBEsol": {"specific_resistance_fOhm_m2": 1.38, "conductance_per_fOhm_m2": 0.4026, "perfect_crystal's_ballistic_conductance_per_fOhm_m2": 0.906, "percent_of_channels_reflected": 55.6, "program's_estimate_of_the_k_sum's_error_in_the_conductance_percent": 0.7}, "LAK": {"specific_resistance_fOhm_m2": 1.74, "conductance_per_fOhm_m2": 0.3195, "perfect_crystal's_ballistic_conductance_per_fOhm_m2": 0.719, "percent_of_channels_reflected": 55.5, "program's_estimate_of_the_k_sum's_error_in_the_conductance_percent": 0.7}, "PBEsol+SOC": {"specific_resistance_fOhm_m2": 1.62, "conductance_per_fOhm_m2": 0.3419, "perfect_crystal's_ballistic_conductance_per_fOhm_m2": 0.769, "percent_of_channels_reflected": 55.5, "program's_estimate_of_the_k_sum's_error_in_the_conductance_percent": 0.8}}, "clean_boundary's_specific_resistance_fOhm_m2": {"r²SCAN": 1.48, "PBEsol": 1.32, "LAK": 1.9, "PBEsol+SOC": 1.54}, "added_resistance_fOhm_m2": {"r²SCAN": 0.03, "PBEsol": 0.06, "LAK": -0.16, "PBEsol+SOC": 0.08}, "added_as_percent_of_the_clean": {"r²SCAN": 2, "PBEsol": 5, "LAK": -8, "PBEsol+SOC": 5}, "agreement": "The methods disagree on the sign.", "in_r²SCAN": {"guest's_neighbours_within_1.25_times_its_shortest_bonds_A": {"W": [2.19, 2.23, 2.27, 2.28, 2.3, 2.35, 2.4], "C": [2.74, 2.74]}, "widening_over_the_clean_boundary_A": 0.03, "grains'_slide_from_the_start_A": 0.39, "largest_change_in_a_distance_under_3.5_A_from_the_start_A": 0.52, "guest's_Bader_charge_e": -1.47}, "notes_on_the_results": {"doubts": ["From its start at the searched site the grains slid by 0.4 Å, and neighbours' distances changed by up to 0.5 Å. So the boundary has changed its form, and the added resistance includes that.", "The methods differ by more than twofold on what the guest adds, so its size is unsettled.", "In r²SCAN and PBEsol and LAK and PBEsol+SOC this cell or the clean one lacks the second, refined self-consistent run, so their difference is less sure.", "In the transmission's longer slab r²SCAN leaves a force of 0.12 eV/Å on a relaxed atom."]}}], "the_boundary": {"about": "In r²SCAN, for the clean boundary in the periodic bicrystal. A bond joins atoms within 3.83 Å. An atom is disturbed if its neighbours lie, as a root mean square, over a tenth of the shortest bond from their places in either grain.", "lattice_constants_A": [3.169, 3.169, 3.169], "energy_J_m2": 2.544, "excess_volume_A3_per_A2": 0.31, "repeat's_area_A2": 25.6, "the_boundary's_plane_is": "a glide plane", "disturbed_atoms_per_nm2": 31.2, "net_bonds_missing_per_nm2": 7.8, "shortest_distances_A": {"bicrystal": {"W–W": 2.54}, "bulk": {"W–W": 2.74}}}, "structure_at_3.91_guests_per_nm2": {"guest's_place_among_the_atoms_between_counted_from_0": 16, "repeat_in_the_plane_A": [[2.7444, 0.0, 0.0], [0.9148, 9.3292, 0.0]], "lower_crystal": {"fills_the_heights_below_A": 3.27, "vectors_A": [[2.7444, 0.0, 0.0], [0.9148, 9.3292, 0.0], [-0.9148, 2.5117, 0.6215]], "atoms_A": [["W", 0.694, 1.082, 6.067]]}, "atoms_between_A": [["W", 2.53, 0.363, 3.579], ["W", 1.604, 2.872, 4.199], ["W", 0.693, 5.377, 4.82], ["W", 2.521, 7.892, 5.443], ["W", 0.696, 1.079, 6.066], ["W", 2.525, 3.589, 6.697], ["W", 1.619, 6.099, 7.298], ["W", 3.443, 8.62, 7.928], ["W", 1.599, 1.793, 8.56], ["W", 0.675, 4.296, 9.184], ["W", 2.548, 6.817, 9.744], ["W", 0.735, 0.033, 10.435], ["W", 2.437, 2.455, 11.05], ["W", 1.656, 5.093, 11.672], ["W", 0.763, 7.591, 12.154], ["W", 0.434, 3.305, 13.379], ["C", 2.992, 5.598, 13.38], ["W", 1.265, 0.692, 13.596], ["W", 2.934, 7.521, 14.597], ["W", 1.486, 5.059, 15.103], ["W", 2.245, 2.475, 15.718], ["W", 0.371, 0.033, 16.296], ["W", 2.22, 6.827, 17.024], ["W", 3.166, 4.298, 17.59], ["W", 1.318, 1.794, 18.2], ["W", 3.139, 8.629, 18.827], ["W", 1.317, 6.1, 19.47], ["W", 2.237, 3.585, 20.074], ["W", 0.404, 1.08, 20.692], ["W", 2.229, 7.9, 21.32], ["W", 3.155, 5.385, 21.941]], "upper_crystal": {"fills_the_heights_above_A": 22.25, "vectors_A": [[-2.7444, 0.0, 0.0], [-0.9148, -9.3292, 0.0], [0.9148, -2.5117, 0.6215]], "atoms_A": [["W", 3.147, 8.616, 18.832]]}}, "run_times": ["r²SCAN relaxation between two leads, in our DFT code (52 atoms): 14 s on one H200.", "r²SCAN relaxation of a bicrystal and its third vector, in our DFT code, 2 runs (160 to 161 atoms): 118 to 370 s each on 32 vCPUs (AMD EPYC, AMD EPYC 9755).", "r²SCAN relaxation between two leads, in our DFT code (209 atoms): 1,702 s on 32 vCPUs (Intel Xeon).", "r²SCAN transmission in our DFT code, 3 runs (78 to 313 atoms): 107 to 693 s each on one H100.", "PBEsol transmission in our DFT code, 3 runs (78 to 313 atoms): 92 to 733 s each on one H100.", "LAK transmission in our DFT code, 2 runs (79 to 313 atoms): 138 to 1,020 s each on one H100.", "transmission in our DFT code, with no result as it ran out of memory: 172 s on one H100.", "PBEsol+SOC transmission in our DFT code, in which at least one calculation stopped for want of memory: 13 s on 32 vCPUs (Intel Xeon).", "PBEsol+SOC transmission in our DFT code, 3 runs (78 to 313 atoms): 392 to 6,857 s each on one H100.", "LAK transmission in our DFT code (78 atoms): 1,147 s on 32 vCPUs (AMD EPYC).", "r²SCAN relaxation of a bicrystal and its third vector, in our DFT code, 2 runs (40 to 41 atoms): 26 to 112 s each on 16 vCPUs (AMD EPYC, Intel Xeon 6975P-C).", "r²SCAN relaxation between two leads, in our DFT code (53 atoms): 12 s on one H100."]}